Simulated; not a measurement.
{"series": "Binding of HO₂⁻, to give La(III) with n × peroxide, at a net charge of +3 − n", "what_changes": "the number of ligands, n", "about": "These values are gathered from the members' own records, and the series may have further members that aren't given here. A pair of members is compared in the methods that have both. The methods disagree on it if two put it in opposite orders, each by more than any stated margin, and it's otherwise too close to tell if one is within that margin. Signs are counted likewise. A percentage is null where the mean size is within the margin. Agreement between methods doesn't show that they're right.", "quantities": [{"quantity": "log₁₀ K of binding, with 12 outer waters", "methods_and_checks": ["Single points in def2-TZVPD and SMD water, with any CCSD(T) in a local approximation (DLPNO) and near its basis limit, on B3LYP-D4's structures and vibrations of the lowest forms that a learned potential proposed, at 25 °C. Any CCSD(T) has ωB97M-V's outer waters. All methods share their arrangements, which scatter by about 6 kJ/mol a solute, so small differences between members may be chance. Against 553 binding constants that were measured, or follow from measured constants, ωB97M-V's values with 12 outer waters were 2.5 powers of ten off on average (50% of their mean size), with a mean error of +1.8. The other methods' average misses were: PBE0-D3(BJ) 3.3, r²SCAN-D4 2.9, CCSD(T) 2.5 (on 131). Between like-charged cases that differ only in the ion or the ligand, the 2741 changes were off by 67% of their measured mean size, and 92% of the 1754 of a power of ten or more had the right sign. Within one oxidation state, the 2708 changes were off by 67% of their measured mean size, and 92% of the 1736 of a power of ten or more had the right sign. The check of ωB97M-V, whose marks were 2 powers of ten, 50% and 85%, was missed."], "members": [{"member": "n = 1", "note": "[La(H₂O)₉]³⁺ + HO₂⁻ ⇌ [La(HO₂)(H₂O)₇]²⁺ + 2 H₂O.", "ωB97M-V": 3.8, "PBE0-D3(BJ)": 4.3, "r²SCAN-D4": 3.8}, {"member": "n = 2", "note": "[La(HO₂)(H₂O)₇]²⁺ + HO₂⁻ ⇌ [La(HO₂)₂(H₂O)₅]⁺ + 2 H₂O.", "ωB97M-V": 1.4, "PBE0-D3(BJ)": 2.9, "r²SCAN-D4": 1.6}, {"member": "n = 3", "note": "[La(HO₂)₂(H₂O)₅]⁺ + HO₂⁻ ⇌ [La(HO₂)₃(H₂O)₃] + 2 H₂O.", "ωB97M-V": 1.7, "PBE0-D3(BJ)": 2.8, "r²SCAN-D4": 1.7}], "agreement": {"margin": 0.5, "all methods": {"on_each_member's_sign": {"agree": 3, "disagree": 0}, "on_each_pair's_order": {"agree": 2, "disagree": 0, "too_close_to_tell": 1}}, "PBE0-D3(BJ) against ωB97M-V": {"on_each_member's_sign": {"agree": 3, "disagree": 0}, "on_each_pair's_order": {"agree": 2, "disagree": 0, "too_close_to_tell": 1}, "mean_difference": 1.03, "mean_absolute_difference_as_percent_of_the_mean_size": 44.9, "mean_absolute_difference_in_changes_between_members_as_percent_of_their_mean_size": 41.7}, "r²SCAN-D4 against ωB97M-V": {"on_each_member's_sign": {"agree": 3, "disagree": 0}, "on_each_pair's_order": {"agree": 2, "disagree": 0, "too_close_to_tell": 1}, "mean_difference": 0.0667, "mean_absolute_difference_as_percent_of_the_mean_size": 2.9, "mean_absolute_difference_in_changes_between_members_as_percent_of_their_mean_size": 8.3}}}, {"quantity": "log₁₀ K of binding, with no outer waters", "methods_and_checks": ["Single points in def2-TZVPD and SMD water, with any CCSD(T) in a local approximation (DLPNO) and near its basis limit, on B3LYP-D4's structures and vibrations of the lowest forms that a learned potential proposed, at 25 °C. Each species' form was chosen by ωB97M-V, allowing for outer waters, and so needn't be its lowest without them, or in another method. Against 553 binding constants that were measured, or follow from measured constants, ωB97M-V's values with no outer waters were 9.3 powers of ten off on average (185% of their mean size), with a mean error of +9.3. The other methods' average misses were: PBE0-D3(BJ) 10.0, r²SCAN-D4 10.1, LC-ωPBE-D3(BJ) 10.4, CCSD(T) 9.1 (on 188). Between like-charged cases that differ only in the ion or the ligand, the 2741 changes were off by 121% of their measured mean size, and 93% of the 1754 of a power of ten or more had the right sign. Within one oxidation state, the 2708 changes were off by 120% of their measured mean size, and 93% of the 1736 of a power of ten or more had the right sign. The check of ωB97M-V, whose marks were 2 powers of ten, 50% and 85%, was missed."], "members": [{"member": "n = 1", "note": "[La(H₂O)₉]³⁺ + HO₂⁻ ⇌ [La(HO₂)(H₂O)₇]²⁺ + 2 H₂O.", "ωB97M-V": 10.6, "PBE0-D3(BJ)": 11.3, "r²SCAN-D4": 11.6, "LC-ωPBE-D3(BJ)": 10.7}, {"member": "n = 2", "note": "[La(HO₂)(H₂O)₇]²⁺ + HO₂⁻ ⇌ [La(HO₂)₂(H₂O)₅]⁺ + 2 H₂O.", "ωB97M-V": 7.8, "PBE0-D3(BJ)": 8.8, "r²SCAN-D4": 9.3, "LC-ωPBE-D3(BJ)": 8.0}, {"member": "n = 3", "note": "[La(HO₂)₂(H₂O)₅]⁺ + HO₂⁻ ⇌ [La(HO₂)₃(H₂O)₃] + 2 H₂O.", "ωB97M-V": 8.6, "PBE0-D3(BJ)": 8.8, "r²SCAN-D4": 9.2, "LC-ωPBE-D3(BJ)": 8.6}], "agreement": {"margin": 0.5, "all methods": {"on_each_member's_sign": {"agree": 3, "disagree": 0}, "on_each_pair's_order": {"agree": 2, "disagree": 0, "too_close_to_tell": 1}}, "PBE0-D3(BJ) against ωB97M-V": {"on_each_member's_sign": {"agree": 3, "disagree": 0}, "on_each_pair's_order": {"agree": 2, "disagree": 0, "too_close_to_tell": 1}, "mean_difference": 0.633, "mean_absolute_difference_as_percent_of_the_mean_size": 7.0, "mean_absolute_difference_in_changes_between_members_as_percent_of_their_mean_size": 28.6}, "r²SCAN-D4 against ωB97M-V": {"on_each_member's_sign": {"agree": 3, "disagree": 0}, "on_each_pair's_order": {"agree": 2, "disagree": 0, "too_close_to_tell": 1}, "mean_difference": 1.03, "mean_absolute_difference_as_percent_of_the_mean_size": 11.5, "mean_absolute_difference_in_changes_between_members_as_percent_of_their_mean_size": 32.1}, "LC-ωPBE-D3(BJ) against ωB97M-V": {"on_each_member's_sign": {"agree": 3, "disagree": 0}, "on_each_pair's_order": {"agree": 3, "disagree": 0}, "mean_difference": 0.1, "mean_absolute_difference_as_percent_of_the_mean_size": 1.1, "mean_absolute_difference_in_changes_between_members_as_percent_of_their_mean_size": 7.1}}}, {"quantity": "the product's shortest bond from the centre to that ligand, in Å", "methods_and_checks": ["B3LYP-D4 in C-PCM water, with no outer waters. Each species' form was chosen by ωB97M-V, allowing for outer waters, and so needn't be its lowest without them, or in another method."], "members": [{"member": "n = 1", "note": "In [La(HO₂)(H₂O)₇]²⁺.", "B3LYP-D4": 2.424}, {"member": "n = 2", "note": "In [La(HO₂)₂(H₂O)₅]⁺.", "B3LYP-D4": 2.426}, {"member": "n = 3", "note": "In [La(HO₂)₃(H₂O)₃].", "B3LYP-D4": 2.451}]}]}